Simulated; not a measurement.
{"formula": "GdB6", "space_group": "Pm-3m", "property": "the elastic constants, and the bulk, shear and Young's moduli", "method": {"name": "small strains, starting from the crystal as relaxed in PBE+D3", "program": "our DFT code", "run_in": "PBE+D3", "as_run": ["Our DFT code strained the relaxed crystal, in PBE+D3."], "in_general": "The cell is strained slightly along each independent direction, its atoms are relaxed, and the elastic constants are read from the stresses, in the ground state's own method and magnetic order. The moduli are Hill's means for a dense polycrystal at 0 K. They say how a perfect crystal gives at first, and nothing of when it yields or breaks. Our DFT code, VASP or ABINIT gives the forces and stresses, and our own scripts fit the constants to them. Outside our DFT code they also relax the atoms, and they correct VASP's stress for its cutoff."}, "notes": ["Our DFT code strained the relaxed crystal, in PBE+D3."], "caution": "Some of these results are doubtful; see the notes after them.", "structure": {"cell": {"a": 4.079}, "sites": [["Gd", "1a", 0, 0, 0], ["B", "6f", 0.1989, 0.5, 0.5]], "relaxed_in": "PBE+D3", "starting_structure": "a measured one from the Crystallography Open Database"}, "values": {"bulk_modulus_in_GPa": 176, "shear_modulus_in_GPa": 101, "Young's_modulus_in_GPa": 255}, "notes_on_the_results": {"notes": ["Elastic constants in GPa (atoms relaxed under strains of about 2%, averaged over magnetic domains): C₁₁ = 484, C₁₂ = 21.2, C₄₄ = 53.7.", "A polycrystal, by Hill's mean: bulk modulus 176 GPa, shear modulus 101 GPa, Young's modulus 255 GPa, Poisson's ratio 0.26. The crystal is so anisotropic that the mean is only a rough guide, since Reuss's and Voigt's bounds put the shear modulus between 77.6 and 125 GPa."]}, "run_times": {"this_calculation": ["Our DFT code, PBE+D3 relaxation in a fixed cell for the elastic constants, 5 runs (14 atoms, 2,448 k-points, spin-polarised): from 37 s (3 steps) to 4.5 min (5 steps) on 16 vCPUs, summing to 13 min."]}}